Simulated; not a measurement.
{"formula": "Ba3Te2O9", "space_group": "P6_3/mmc", "property": "point defect", "of": {"defect": "K on Ba's site", "site": ["Ba", "4f", "1/3", "2/3", 0.5608]}, "method": {"name": "HSE06 supercell at one k-point, with the atoms held where r²SCAN left them after a search in PBEsol, and corrected for its size", "program": "VASP 6.6.1, with our DFT code for the band gap and the permittivities, and pydefect 0.10.1 for the correction", "known_error": "Only two deep acceptors' levels were checked, which were 0.06 and 0.13 eV deeper than measured; it binds localised holes less deeply than our study in r²SCAN, by up to 2 eV in the widest gaps."}, "notes": ["Charges from +1 to −1 were calculated, in a supercell of 84 atoms whose images lie 10.2 Å apart. There, at one mean-value k-point, away from Γ, VASP relaxed nine defect structures with PBEsol, and then, with r²SCAN, the best at each charge that the defect held. A relaxation stops, often at its first step in the second functional, once it is predicted to gain under 4 meV more in the first or 8 meV in the second, and that gain is counted. One that runs out of steps may have up to 50 meV left. The size correction (after Kumagai and Oba) uses a static permittivity of 15.2 to 17.3 by axis. Of two sites it is on the one that is lowest at a charge of −1, by 0.62 eV in PBEsol. Its other charges were started only there, and on another site its levels may differ.", "Only the nearest neighbours are listed, so longer bonds may be left out.", "The remaining notes are on the crystal's structure and ground state.", "The gap in r²SCAN is typically 20 to 30% too narrow, by our tests."], "caution": "Some of these results are doubtful; see the notes after them.", "structure": {"cell": {"a": 5.88, "c": 14.359}, "sites": [["Ba", "2c", "1/3", "2/3", 0.25], ["Ba", "4f", "1/3", "2/3", 0.5608], ["Te", "4e", 0, 0, 0.1495], ["O", "6h", 0.8572, 0.7144, 0.25], ["O", "12k", 0.1634, 0.3268, 0.0911]], "relaxed_in": "r²SCAN", "starting_structure": "a measured one from the Crystallography Open Database"}, "values": {"host_band_gap_eV": 4.49, "stable_charges": [0, -1], "further_charges_may_be_stable": true, "transition_levels": [{"charges": "0/-1", "above_valence_band_eV": null, "below_conduction_band_eV": null}]}, "ground_state": {"method": "r²SCAN", "program": "our DFT code", "energy_above_hull_meV_per_atom": 0, "magnetic_order": "none"}, "notes_on_the_results": {"notes": ["VASP then ran HSE06 on two of the defect's structures and on the perfect cell, with the atoms held. Those are the states that were stable in r²SCAN or might become so, and the hybrid hasn't tested any other charge. The valence-band top is the perfect cell's highest level, moved by r²SCAN's step from its k-point to the true top, and the gap of 4.5 eV is HSE06's by our DFT code. These values leave out spin–orbit coupling, which hardly changes the ground state's gap.", "As the Fermi level rises through the gap, the defect's charge goes from 0 to −1. (0/−1) isn't settled: at a charge of 0, the study in r²SCAN, with self-interaction taken out, traps its hole, and the hybrid binds it less than that study does, and by under 0.6 eV if at all, on a structure from that study. It isn't known whether the defect can turn positive.", "Counting from the valence-band top, the study from r²SCAN's energies, in the same gap, has (0/−1) at 0.86 eV. That study's energy at a charge of 0 isn't plain r²SCAN's, whose self-interaction tends to spread a carrier. The trapped hole's energy is taken from its orbital, as calculated in the same structure without that carrier.", "At a charge of −1, it has 12 O at 2.91 to 3.29 Å, where Ba had 12 O at 2.78 to 3.34 Å.", "With self-interaction taken out, the study in r²SCAN traps a hole 0.86 eV from the valence-band top, at a charge of 0. Methods can differ by half an eV or more on such a carrier, even on one structure.", "These further numbers aren't settled. A state at a charge of 0 isn't counted, since a carrier is bound less than in r²SCAN with its self-interaction taken out. If it is counted, then by HSE06's own states, at 0 and −1, (0/−1) lies 0.44 eV above the valence-band top.", "No starting structure put a second hole into the first one's distortion, so a state with two may lie lower than any here, which would deepen its level or add one.", "HSE06 often makes so wide a gap too narrow, by a few tenths of an eV or, in the widest, by over 2 eV, so levels may lie further from one edge or both than is given, and one just inside the true gap may be missed."]}, "run_times": {"this_property": ["Our DFT code, HSE06 single point with band energies (28 atoms, 32 k-points, bands at 1 k-point): 1.8 min on 16 vCPUs (AMD EPYC).", "Our DFT code, r²SCAN single point with band energies (28 atoms, 50 k-points, bands at 4 k-points): 19 s on 4 vCPUs (AMD EPYC).", "Our DFT code, r²SCAN DFPT Γ-point phonons, permittivity and Born charges with their ground state (28 atoms, 32 k-points, further k-points of its own for the field's response): 91 s on 16 vCPUs (AMD EPYC).", "pydefect, finite-size charge corrections, 17 runs: 2 to 4 s each on 4 vCPUs, summing to 42 s.", "Its runs, timed or not, include those on the perfect crystal, and the semilocal search for the defect's structures."]}}